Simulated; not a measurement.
{"formula": "V3Mo3Si2", "space_group": "Pmm2", "property": "optical response and colour of a metal", "method": {"name": "r²SCAN", "program": "our DFT code", "known_error": "In our tests on 21 metals, its reflectance near 633 nm missed the measured one by 4 percentage points in the median, but by 19 to 28 in copper, TiN and AuAl₂, and in an earlier test by 38 in VN."}, "notes": ["The spectrum is that of independent particles, without local fields or spin–orbit coupling. The free electrons' damping isn't calculated, but taken as 0.1 eV. The transitions between bands are smeared by 0.1 eV, and their lifetimes, which would smooth peaks and dips, are left out.", "A reflectance is a flat surface's at normal incidence, and the colour is that of its mirror reflection in daylight. They and ε are means over polarisations. The film is free-standing and has that mean ε, and the sunlight is AM1.5G. The sphere is far smaller than the wavelength, and a value for a range is a mean over photon energy.", "The lowest plasmon is taken as the first energy at which ε₁ rises through zero with an ε₂ under 2, or under 5 if that zero is sharp. The strongest peak of energy loss can lie far higher. Over 8 eV ε₁ often grazes zero, so the plasmon can be many eV wide, and another zero could have counted. Its energy hasn't been tested against measurement."], "values": {"unscreened_plasma_energy_of_free_electrons_eV": 3.35, "least_unscreened_plasma_energy_over_polarisations_eV": 2.84, "polarisation_of_plasmon_and_onset": "along b", "lowest_plasmon_eV": 21.81, "interband_onset_eV": null, "reflectance_percent": {"450 nm": 59, "550 nm": 60, "633 nm": 62, "650 nm": 61}, "permittivity_at_633_nm": {"ε1": 5.0, "ε2": 38}, "interband_ε2": {"0.5 eV": 65, "0.75 eV": 58, "1 eV": 57, "1.25 eV": 45, "1.5 eV": 38, "2 eV": 37, "3 eV": 26, "5 eV": 9.8}, "colour_CIELAB": {"L*": 82, "a*": 0, "b*": 2, "C*": 2}, "sunlight_absorbed_by_an_opaque_piece_percent": 38, "daylight_through_a_10_nm_film_percent": 12, "width_of_hyperbolic_range_eV": 0.0, "absorption_of_a_small_sphere_in_water_um2_per_um3": {"400 to 700 nm": 8.6, "700 to 1350 nm": 3.1}, "mean_interband_ε2_from_800_to_2500_nm": 52}, "structure": {"cell": {"a": 4.736, "b": 4.85, "c": 4.764}, "sites": [["V", "1a", 0, 0, 0], ["V", "2f", 0.2497, 0.5, 0.2497], ["Mo", "1a", 0, 0, 0.4977], ["Mo", "2h", 0.5, 0.2508, 0.7481], ["Si", "1b", 0, 0.5, 0.7559], ["Si", "1c", 0.5, 0, 0.2425]], "relaxed_in": "r²SCAN", "starting_structure": "a calculated one from the Open Quantum Materials Database"}, "ground_state": {"method": "r²SCAN", "program": "our DFT code", "energy_above_hull_meV_per_atom": 30, "magnetic_order": "none"}, "repeats": [{"of": "a metal's optical spectrum", "report": ["Where the record gives no value, any figure that this repeat has for it isn't a value either.", "Optical spectrum by independent particles, in VASP with r²SCAN, on the structure that r²SCAN relaxed in our DFT code, without local fields or spin–orbit coupling. It takes from our DFT code what the highest bands add to ε₁. The free electrons' damping isn't calculated, but taken as 0.1 eV. VASP smears the transitions by 0.25 eV, against 0.1 in our DFT code, so more of the lowest ones' absorption can show at 0.5 eV.", "The free electrons' plasma energy is 3.29 eV (3.0 along a, 3.6 along b and 3.3 along c). The plasmon is given for light polarised along b, where the crystal conducts best. That polarisation's ε₁ first rises through zero at 0.69 eV, but with an ε₂ of 51 that is too damped to count as a plasmon. The lowest zero that is sharp, or has little loss, is the plasmon at 21.89 eV.", "The transitions between bands give a mean ε₂ of 73 at 0.5 eV, 53 at 1 eV, 35 at 2 eV, 26 at 3 eV and 10 at 5 eV. For light polarised along b, their ε₂ is already over 1 at 0.3 eV, the lowest energy that is looked at, so no onset is given. A clear window, in which it stays under 1 just above the plasmon, is looked for only where the plasmon lies under 5 eV.", "At 633 nm (1.96 eV) the mean ε is 5.5 + 36i, which carries no surface plasmon at this wavelength, so that the quality −ε₁/ε₂ counts as 0, and a flat surface reflects 61%, as a mean over polarisations.", "It reflects 59% at 450 nm, 60% at 550 nm and 61% at 650 nm. In daylight that is a lightness L* of 82, with a* = 0 (red is positive and green negative) and b* = 1 (yellow is positive and blue negative), for a chroma of 1.", "An opaque piece absorbs 38% of sunlight (AM1.5G), and a free film 10 nm thick, with its ε averaged over directions, would pass 12% of daylight.", "A sphere of it in water, far smaller than the wavelength, has a cross-section for absorption, in μm² for each μm³, of 8.6 from 400 to 700 nm and 3.1 from 700 to 1350 nm, as means over photon energy. It has no strong, clear peak between 0.5 and 5 eV, but rises to 53 by 5 eV. The sphere's plasmon needs ε₁ near −3.5 and a small ε₂.", "From 800 to 2500 nm the transitions between bands give a mean ε₂ of 53. Within that range their ε₂ is 73 at 0.5 eV, 59 at 0.75 eV, 53 at 1 eV, 46 at 1.25 eV and 40 at 1.5 eV.", "From 2.50 eV to 3.02 eV, ε₁ is negative for one polarisation and positive for another, and that is the widest of several such stretches. But to count as hyperbolic it has to be larger in size than ε₂ in both, and no such range is 0.05 eV wide. Within that stretch it comes nearest at 2.78 eV, where ε is 1.4 + 25i along a, −2.6 + 29i along b and 0.33 + 28i along c.", "These values are from the mean of the spectra on several k-meshes, whose plasma energies are 3.3, 3.3 and 3.3 eV."]}], "notes_on_the_results": {"notes": ["The free electrons' plasma energy is 3.35 eV (2.8 along a, 3.9 along b and 3.2 along c). The plasmon is given for light polarised along b, where the crystal conducts best. That polarisation's ε₁ first rises through zero at 0.68 eV, but with an ε₂ of 43 that is too damped to count as a plasmon. The lowest zero that is sharp, or has little loss, is the plasmon at 21.81 eV.", "For light polarised along b, the ε₂ of the transitions between bands is already over 1 at 0.3 eV, the lowest energy that is looked at, so no onset is given. A clear window, in which it stays under 1 just above the plasmon, is looked for only where the plasmon lies under 5 eV.", "The absorption of a small sphere of it in water has no strong, clear peak between 0.5 and 5 eV, but rises to 54 μm² per μm³ by 5 eV. The sphere's plasmon needs ε₁ near −3.5 and a small ε₂.", "From 2.54 eV to 3.08 eV, ε₁ is negative for one polarisation and positive for another, and that is the widest of several such stretches. But to count as hyperbolic it has to be larger in size than ε₂ in both, and no such range is 0.05 eV wide. Within that stretch it comes nearest at 2.84 eV, where ε is 2.2 + 25i along a, −3.2 + 28i along b and −0.74 + 28i along c.", "The remaining notes are on the crystal's structure and ground state.", "The crystal lies 30 meV per atom above another structure of this formula, one from the Materials Project in space group R32."]}, "run_times": {"this_property": ["Our DFT code, r²SCAN single point with independent-particle optics (8 atoms, 588 k-points, 294-point k-mesh for the optics, 113 bands, k·p interpolation between the k-points): 76 s on 4 vCPUs (AMD EPYC)."]}}